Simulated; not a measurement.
{"formula": "CsCoAsCl6", "space_group": "C2", "property": "effective masses", "method": {"name": "r²SCAN+U+rVV10 without spin–orbit coupling or phonons, as the bare bands' conductivity masses, averaged over each edge's carriers at 300 K", "program": "The DFT code and BoltzTraP2 26.3.1"}, "notes": ["A carrier's mass is the harmonic mean over directions.", "The distance to the next band is the least at one k-point, among the states within 0.1 eV of the edge.", "A density-of-states mass is that of one band with both spins which would hold as many carriers.", "The moments are held in their order, which a real crystal may have lost at 300 K. Another order, even of nearly the same energy, can halve or double a heavy mass.", "Values are capped at 50 mₑ. A heavier mass is only rough, and the interpolation's noise can make it far too light.", "These masses can depend strongly on the U, and with the same U two codes differed by a quarter in one of our tests. Real carriers in such a crystal may hop as small polarons, which are left out.", "Coordinates of k are in the reciprocal axes of the conventional cell.", "The remaining notes are on the crystal's structure and ground state.", "The crystal's structure is within 0.1 Å of space group P312.", "In our tests on five chlorides and bromides, the gap in r²SCAN with a U was up to 1.5 eV too narrow.", "r²SCAN+U+rVV10 can choose the wrong magnetic order, or give one to a crystal that really has none.", "With a U, an order of the d orbitals can distort a crystal far more than it really does."], "caution": "Some of these results are doubtful; see the notes after them.", "values": {"electron_mass_mₑ": "over 50", "electron_masses_by_direction_mₑ": {"along b": 25, "at 3° from the normal to the bc plane": "over 50", "at 3° from c": "over 50"}, "electron_density_of_states_mass_mₑ": 16, "effective_density_of_conduction_states_at_300_K_per_cm3": 1.6e+21, "conduction_bottom_at": "Γ", "distance_to_the_next_conduction_band_of_its_spin_eV": 0.59, "distance_to_the_conduction_bottom_of_the_other_spin_eV": 0.82, "hole_mass_mₑ": 5.9, "hole_masses_by_direction_mₑ": {"along b": 4.6, "along [10−1]": 5.5, "at 13° from [101]": 8.8}, "hole_density_of_states_mass_mₑ": 4.5, "effective_density_of_valence_states_at_300_K_per_cm3": 2.4e+20, "valence_top_at": "near k = (0.19, 0, −0.46)", "distance_to_the_next_valence_band_of_its_spin_eV": 0.56, "distance_to_the_valence_top_of_the_other_spin_eV": 0.16}, "structure": {"cell": {"a": 6.365, "b": 11.077, "c": 7.816, "beta": 90.04}, "sites": [["Cs", "2a", 0, 0, 0], ["Co", "2b", 0, 0.6671, 0.5], ["As", "2b", 0, 0.334, 0.5], ["Cl", "4c", 0.1287, 0.5033, 0.6833], ["Cl", "4c", 0.177, 0.8161, 0.6805], ["Cl", "4c", 0.1869, 0.1819, 0.6817]], "relaxed_in": "r²SCAN+U+rVV10 (U = 2.3 eV on Co)", "starting_structure": "a calculated one from the Alexandria database"}, "ground_state": {"method": "r²SCAN+U+rVV10", "program": "dft", "energy_above_hull_meV_per_atom": 85, "magnetic_order": "ferromagnetic", "kind_of_order_is_decided_in_this_method": false}, "notes_on_the_results": {"notes": ["The conduction band comes within 0.02 eV of its bottom at a point near k = (0.19, 0, −0.46) too.", "Electrons, whose edge lies at Γ: 24.7 mₑ along b, 58 at 3° from the normal to the bc plane and 520 at 3° from c, with a harmonic mean of 50. Their band comes within 0.02 eV of that edge at a point near k = (0.19, 0, −0.46), where the gap counts as direct. Their density-of-states mass, that of one band with both spins which would hold as many carriers as all their valleys do, is 16.1 mₑ. At the edge's own wavevector, the next band of its spin lies 0.79 eV higher. Among the states within 0.1 eV of the edge, that vertical distance falls to about 0.59 eV. The other spin's edge lies about 0.82 eV higher.", "The remaining notes are on the crystal's structure and ground state.", "The crystal's relaxation began in space group P312 with 9 atoms in the primitive cell, and didn't keep that symmetry.", "The magnetic order is undecided, since the lowest states are too close to rank with confidence."], "on_the_method": {"known_error": "We have no test on magnets or on bands as narrow as its electrons' and holes', whose masses depend strongly on the functional and the U, and whose real carriers often hop as small polarons."}}, "run_times": {"this_property": ["r²SCAN+U+rVV10 single point with band energies, 5 runs (9 atoms, 180 k-points, spin-polarised): from 33 s (bands at 2 k-points) to 86 s (bands at 284 k-points) on 16 vCPUs (Intel Xeon), summing to 5.1 min.", "BoltzTraP2, band interpolation and Boltzmann transport (9 atoms, 3 bands, 316 irreducible k-points): 3 s on 4 vCPUs (Intel Xeon).", "Together these used 82 vCPU-minutes."]}}